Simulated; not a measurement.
{"formula": "KIn5S8", "space_group": "C2/m", "property": "large polarons", "method": {"name": "r²SCAN, by Fröhlich's model and Feynman's solution of it, from the band masses, the Born charges and the vibrations at Γ", "program": "dft", "known_error": "In our tests on six simple semiconductors and halides, the electrons' coupling lay within 20% of the value that follows from measurements in five (listed by Devreese, arXiv:cond-mat/0004497) and was half of it in CuCl (whose measured phonon we took from memory), and holes, edges of d or f bands and compounds of Pb, Bi or Po weren't tested."}, "notes": ["The remaining notes are on the crystal's structure and ground state.", "The gap in r²SCAN is typically 20 to 30% too narrow, by our tests."], "values": {"electron_frohlich_coupling": null, "electron_polaron_binding_meV": null, "electron_polaron_mass_m_e": null, "hole_frohlich_coupling": null, "hole_polaron_binding_meV": null, "hole_polaron_mass_m_e": null, "mean_longitudinal_polar_phonon_meV": null}, "structure": {"cell": {"a": 19.099, "b": 3.878, "c": 9.316, "beta": 103.46}, "sites": [["K", "2a", 0, 0, 0], ["In", "2d", 0, 0.5, 0.5], ["In", "4i", 0.145, 0, 0.4091], ["In", "4i", 0.2129, 0, 0.8379], ["S", "4i", 0.0857, 0, 0.6241], ["S", "4i", 0.2618, 0, 0.3454], ["S", "4i", 0.3355, 0, 0.0251], ["S", "4i", 0.4315, 0, 0.7159]], "relaxed_in": "r²SCAN", "starting_structure": "a calculated one from the Materials Project"}, "ground_state": {"method": "r²SCAN", "program": "dft", "energy_above_hull_meV_per_atom": 0, "magnetic_order": "none"}, "notes_on_the_results": {"notes": ["A vibration at Γ is imaginary, at 28i cm⁻¹, so the crystal would distort. That vibration's kinetic energy is 94% K. The model can't be solved with that vibration. ε∞, which doesn't depend on the vibrations, is 6.11."]}, "run_times": {"this_property": ["r²SCAN DFPT Γ-point phonons, permittivity and Born charges with their ground state (14 atoms, 60 k-points, further k-points of its own for the field's response): 81 s on 16 vCPUs (AMD EPYC).", "r²SCAN DFPT Γ-point phonons with their ground state (14 atoms, 192 k-points): 94 s on 16 vCPUs (AMD EPYC).", "r²SCAN single point with band energies, 2 runs (14 atoms, 36 k-points): 12 s (bands at 105 k-points) and 12 s (bands at 197 k-points) on 16 vCPUs (AMD EPYC).", "r²SCAN single point with band energies, 3 runs (14 atoms, 36 k-points): from 11 s (bands at 1 k-point) to 16 s (bands at 26 k-points) on 4 vCPUs (AMD EPYC), summing to 42 s.", "Together these used 56 vCPU-minutes."]}}